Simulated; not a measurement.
{"formula": "Cd3ZnTe4", "space_group": "P-43m", "property": "thermal expansion", "method": {"name": "the quasi-harmonic approximation to first order (Grüneisen's relation), by finite displacements in r²SCAN+rVV10", "program": "The DFT code for the forces and stresses, with our own scripts for the phonons and their sums", "known_error": "In our test of r²SCAN on 31 insulators without moments, mostly simple and all bonded in three dimensions, the mean coefficient near 300 K was typically 9% from the measured one, and nine in ten were within 20%."}, "notes": ["The phonons are frozen waves at 5 special wavevectors, in supercells of up to 32 atoms, with the crystal pulled and pushed by up to 0.8%.", "The modes and the stiffness are kept as at 0 K, so above 300 K a real crystal's coefficient usually rises further than these do.", "The full quasi-harmonic approximation, which lets the crystal soften as it swells and here, as a simplification, takes each frequency as a straight line in the strain, tends to overshoot in insulators.", "The listed modes are at the volume of 0 K, and their Grüneisen parameters are for pressure from all sides. A single mode's is less sure than a group's, above all at a low frequency.", "Left out are defects, melting and other changes of phase, and any anharmonicity beyond the modes' shift with strain.", "A mean coefficient is over the directions, and at one temperature unless a range is named. The bulk moduli are Reuss's bound. Those at 0 and 300 K are the static lattice's at those temperatures' volumes, so they have only the softening that comes from swelling. The modes are grouped by frequency, and their Grüneisen parameters are weighted by heat capacity. Those, the thermal pressures and any compliances are at the volume of 0 K with zero-point motion, and the mean coefficient is the thermal pressure over three times the modulus there.", "Wavevectors q are in the reciprocal axes of the conventional cell.", "The values leave out spin–orbit coupling.", "The remaining notes are on the crystal's structure and ground state.", "The gap in r²SCAN+rVV10 is typically 20 to 30% too narrow, by our tests.", "With spin–orbit coupling a gap in r²SCAN+rVV10 is usually too narrow, so it needn't be nearer the real one than the gap without."], "values": {"mean_linear_expansion_at_300_K_1e-6_per_K": 6.0, "mean_linear_expansion_by_temperature_1e-6_per_K": {"100 K": 3.5, "200 K": 5.5, "300 K": 6.0, "400 K": 6.2, "500 K": 6.2, "700 K": 6.3, "1000 K": 6.3, "1300 K": 6.4}, "mean_linear_expansion_from_300_to_1000_K_1e-6_per_K": 6.3, "fully_quasi_harmonic_expansion_at_300_K_1e-6_per_K": 6.3, "mean_gruneisen_parameter_at_300_K": 0.65, "mean_frequency_by_third_of_the_modes_cm-1": {"lowest": 41, "middle": 121, "highest": 159}, "gruneisen_parameter_by_third_of_the_modes": {"lowest": -1.2, "middle": 1.4, "highest": 1.8}, "part_of_mean_expansion_by_third_of_the_modes_1e-6_per_K": {"lowest": -3.7, "middle": 4.2, "highest": 5.5}, "thermal_pressure_at_300_K_MPa_per_K": 0.8, "zero_point_swelling_percent_of_volume": 0.29, "volume_at_300_K_Å3_per_atom": 33.07, "density_at_300_K_g_per_cm3": 5.73, "static_bulk_modulus_GPa": 45, "bulk_modulus_at_0_K_GPa": 44, "bulk_modulus_at_300_K_GPa": 44, "heat_capacity_at_constant_pressure_at_300_K_J_per_K_mol_atoms": 24.4, "specific_heat_at_300_K_J_per_g_K": 0.214, "calculated_wavevectors": [{"at": "q = (1/4, 0, 0)", "percent_of_zone": 12.5, "modes_as_cm-1_and_gruneisen_parameter": [[23, -0.7], [23, -0.7], [37, -2.5], [37, -2.5], [40, 1.2], [40, -1.8], [47, -1.4], [48, -1.5], [48, -1.5], [111, 1.4], [128, 1.4], [129, 1.5], [132, 1.4], [132, 1.4], [144, 1.8], [144, 1.8], [150, 1.6], [153, 1.9], [153, 1.9], [158, 1.9], [158, 1.5], [164, 2.2], [164, 2.2], [180, 1.5]]}, {"at": "q = (1/4, 1/4, 0)", "percent_of_zone": 25.0, "modes_as_cm-1_and_gruneisen_parameter": [[22, -1.1], [32, -0.5], [37, -2.3], [41, -1.7], [43, -1.3], [46, -1.2], [49, -1.2], [53, -0.4], [61, 0.7], [108, 1.3], [110, 1.3], [123, 1.3], [133, 1.5], [142, 1.6], [143, 1.8], [146, 1.6], [146, 1.8], [152, 1.9], [157, 1.7], [158, 1.6], [159, 1.8], [163, 2.1], [164, 2.1], [178, 1.61]]}, {"at": "q = (1/2, 1/4, 0)", "percent_of_zone": 25.0, "modes_as_cm-1_and_gruneisen_parameter": [[35, -1.1], [35, -1.2], [41, -1.3], [41, -1.1], [44, -0.6], [47, -0.8], [55, -0.6], [56, -0.6], [81, 1.2], [87, 1.2], [111, 1.2], [114, 1.2], [135, 1.6], [138, 1.6], [143, 1.9], [147, 1.8], [148, 1.8], [151, 1.9], [158, 1.8], [159, 1.5], [161, 1.8], [163, 2.1], [163, 2.0], [177, 1.7]]}, {"at": "q = (1/2, 1/4, 1/4)", "percent_of_zone": 25.0, "modes_as_cm-1_and_gruneisen_parameter": [[31, -2.3], [34, -1.8], [38, -1.0], [38, -1.1], [40, -1.3], [44, -0.8], [50, -0.6], [54, -0.6], [90, 1.0], [96, 1.0], [108, 1.1], [112, 1.0], [139, 1.6], [141, 1.7], [144, 1.8], [146, 1.8], [149, 1.8], [150, 1.9], [156, 1.5], [158, 1.6], [158, 1.8], [164, 2.1], [164, 2.1], [174, 1.79]]}, {"at": "q = (1/2, 1/2, 1/4)", "percent_of_zone": 12.5, "modes_as_cm-1_and_gruneisen_parameter": [[31, -2.3], [32, -1.9], [34, -2.0], [34, -2.0], [40, -1.1], [43, -0.8], [43, -0.8], [45, -0.9], [99, 0.8], [107, 0.9], [107, 0.9], [109, 0.9], [141, 1.9], [141, 1.7], [147, 1.8], [147, 1.8], [149, 1.6], [149, 1.9], [152, 1.8], [156, 1.7], [156, 1.7], [165, 2.1], [165, 2.1], [171, 1.93]]}]}, "structure": {"cell": {"a": 6.406}, "sites": [["Cd", "3c", 0, 0.5, 0.5], ["Zn", "1a", 0, 0, 0], ["Te", "4e", 0.2393, 0.2393, 0.2393]], "relaxed_in": "r²SCAN+rVV10", "starting_structure": "an ordered model of a disordered alloy, made by putting other elements into a structure from the Materials Project or the Crystallography Open Database and relaxing it with the learned potential PET-OMat"}, "ground_state": {"method": "r²SCAN+rVV10", "program": "dft", "energy_above_hull_meV_per_atom": 8, "magnetic_order": "none"}, "notes_on_the_results": {"notes": ["As a check, a set that samples the zone more coarsely (2 special wavevectors, in supercells of up to 32 atoms) gives a mean coefficient of 6.0 × 10⁻⁶/K and a mean Grüneisen parameter of 0.65. Both sets were chosen by the learned potentials PET-OMAD and PET-MAD, which give 7.1 and 7.1 × 10⁻⁶/K for the mean coefficient, on structures that the potentials relaxed and DFT didn't.", "In the coarser set of wavevectors, the Grüneisen parameters of the groups of modes differ by up to 0.02, and their mean frequencies by up to 1%.", "Modes with a negative Grüneisen parameter, which stiffen as the crystal swells, take 3.8 × 10⁻⁶/K from the mean coefficient, which is 39% of what the rest adds. In the coarser set that share is 39%. They lie at 39 cm⁻¹ on average, with 48% of their kinetic energy on Cd.", "In DFT the crystal has no imaginary mode at the wavevectors that were calculated for these numbers, near the volume that zero-point motion gives it. It is stable throughout the zone in the learned potentials PET-OMAD, PET-MAD and PET-OMat, on structures that the potentials relaxed and DFT didn't.", "A separate calculation of its harmonic spectrum, by frozen waves, found no imaginary mode at its own wavevectors."]}, "run_times": {"this_property": ["The learned potential PET-OMAD, relaxation, and quasi-harmonic phonons in supercells (8-atom unit cell): 49 s on 4 vCPUs (Intel Xeon).", "The learned potential PET-MAD, relaxation, and quasi-harmonic phonons in supercells (8-atom unit cell): 57 s on 4 vCPUs (Intel Xeon).", "The learned potential PET-OMat, relaxation, and quasi-harmonic phonons in supercells (8-atom unit cell): 64 s on 4 vCPUs (AMD EPYC).", "r²SCAN+rVV10 single point, 8 runs (8 atoms, 5×5×5 k-mesh): 11 to 19 s each on 4 vCPUs (AMD EPYC), summing to 1.8 min.", "r²SCAN+rVV10 single point, 58 runs (32 atoms): from 46 s (24 k-points) to 2.2 min (30 k-points) on 16 vCPUs, summing to 70 min.", "Together these used 19 vCPU-hours."]}}